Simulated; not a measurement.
{"formula": "Sb2Se3", "space_group": "Pnma", "property": "core-level binding energy in X-ray photoemission", "of": {"line": "Sb 3d5/2"}, "method": {"name": "HSE06 without the valence electrons' spin–orbit coupling, with a core electron taken out of one atom in a supercell of 60 atoms, and the valence electrons relaxed (ΔSCF)", "program": "dft", "known_error": "In our tests without moments, this calculation in HSE06 put 15 measured lines of elements past Ti too low by 0.4 to 2.8 eV, so only differences between one element's crystals should be set against measurements."}, "notes": ["The hole leaves the supercell charged. The DFT code adds 0.12 eV for its periodic images, with the electrons' permittivity of 9.8 to 18.0 that it gives in r²SCAN.", "Counted from the valence band's top, an energy tells as much of that top as of the atom's charge, and a spectrum that is counted from the Fermi level would lie higher.", "The sites of Sb are numbered as the structure lists them, and a value without a site is the mean over its atoms.", "The energies are the calculation's own, with no measured line to set their scale. In the supercell, the DFT code's search for a lower state of the electrons was off. Satellites, vibrations and surfaces are left out.", "The remaining notes are on the crystal's structure and ground state.", "Without spin–orbit coupling, a narrow gap in r²SCAN+rVV10 of a compound of Sb, Te, Hg or Tl can be too wide as well as too narrow."], "values": {"binding_energy_from_the_valence_band_top_eV": 525.78, "binding_energy_from_the_valence_band_top_by_site_eV": {"Sb1": 525.79, "Sb2": 525.76}, "counted_from": "the valence band's top"}, "structure": {"cell": {"a": 12.011, "b": 3.989, "c": 11.603}, "sites": [["Sb", "4c", 0.0302, 0.25, 0.1709], ["Sb", "4c", 0.3552, 0.25, 0.9615], ["Se", "4c", 0.0531, 0.25, 0.6287], ["Se", "4c", 0.2104, 0.25, 0.306], ["Se", "4c", 0.3721, 0.25, 0.5542]], "relaxed_in": "r²SCAN+rVV10", "starting_structure": "a measured one from the Crystallography Open Database"}, "ground_state": {"method": "r²SCAN+rVV10", "program": "dft", "energy_above_hull_meV_per_atom": 0, "magnetic_order": "none"}, "notes_on_the_results": {"notes": ["The same calculation in plain r²SCAN gives a mean of 528.41 eV. Part of that difference is the core's own, and alike in all of the element's crystals.", "The energies include +0.09 eV, by which a finer search of the k-points moves their zero in the ground state's own functional."]}, "run_times": {"this_property": ["HSE06 single point (20 atoms, 12 k-points): 41 s on 16 vCPUs (AMD EPYC).", "r²SCAN DFPT permittivity and Born charges with their ground state (20 atoms, 81 k-points, further k-points of its own for the field's response): 4.5 min on 16 vCPUs (AMD EPYC).", "pydefect, image-charge correction: 2 s on 4 vCPUs (Intel Xeon).", "HSE06 ΔSCF core-level binding energy from a ground state and a spin-polarised core-hole run, 2 runs (60 atoms, 4 k-points): 72 to 75 min each on 32 vCPUs (Intel Xeon).", "r²SCAN+rVV10 single point (20 atoms, 12 k-points): 19 s on 4 vCPUs (AMD EPYC).", "r²SCAN single point (20 atoms, 12 k-points): 17 s on 4 vCPUs (AMD EPYC).", "r²SCAN ΔSCF core-level binding energy from a ground state and a spin-polarised core-hole run, 2 runs (60 atoms, 4 k-points): 2.2 to 2.5 min each on 16 vCPUs (AMD EPYC).", "Together these used 81 vCPU-hours."]}}